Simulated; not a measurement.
{"formula": "Bi2PdZrO6", "space_group": "C2", "property": "Bader charges", "method": {"name": "r²SCAN, with Bader's analysis of the density", "program": "our DFT code", "known_error": "In our tests on over 100 crystals, our DFT code's and VASP's mean charges of an element differed by 0.01 e in the median, and by about 0.3 e at most, in perchlorates, where our DFT code's match a calculation with all the electrons."}, "notes": ["Sites are numbered by element in the order of the structure's list, and are given only where an element's atoms differ by 0.05 e or more.", "A Bader charge is not an oxidation state: in a salt it's usually smaller, and in an alloy it also counts how the atoms share the space.", "Our own script averages the atoms' charges, and gives any maximum of the density on a bond between two like atoms of a non-metal or metalloid to those atoms.", "The values leave out spin–orbit coupling.", "The remaining notes are on the crystal's structure and ground state.", "In our tests on compounds of Rh, Ir, Pd, Pt or Au with oxygen or a halogen, the gap in r²SCAN was typically 30 to 50% narrower than HSE06's, which may itself be too wide."], "values": {"mean_charges_e": {"Bi": 1.91, "Pd": 0.9, "Zr": 2.65, "O": -1.23}, "charges_of_unlike_sites_e": {"O1": -1.2, "O2": -1.19, "O3": -1.29}, "mean_basin_volumes_Å3": {"Bi": 18.3, "Pd": 16.3, "Zr": 10.2, "O": 13.1}}, "structure": {"cell": {"a": 10.788, "b": 5.558, "c": 5.013, "beta": 109.64}, "sites": [["Bi", "4c", 0.2418, 0, 0.7317], ["Pd", "2a", 0, 0.9525, 0], ["Zr", "2b", 0, 0.4407, 0.5], ["O", "4c", 0.0864, 0.6979, 0.3004], ["O", "4c", 0.0894, 0.1953, 0.3003], ["O", "4c", 0.181, 0.3901, 0.813]], "relaxed_in": "r²SCAN", "starting_structure": "a calculated one from the Alexandria database"}, "ground_state": {"method": "r²SCAN", "program": "our DFT code", "energy_above_hull_meV_per_atom": 109, "magnetic_order": "none"}, "run_times": {"this_property": ["Our DFT code, r²SCAN single point with Bader charges (10 atoms, 270 k-points): 25 s on 4 vCPUs (AMD EPYC)."]}}